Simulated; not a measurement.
{"formula": "CaGeO3", "space_group": "P-1", "property": "point defect", "of": {"defect": "Ge on Ca's site", "site": ["Ca", "2i", 0.2613, 0.426, 0.7084]}, "method": {"name": "HSE06 supercell at one k-point, with the atoms relaxed from where r²SCAN left them after a search in PBEsol, and corrected for its size, with r²SCAN's changes of energy in a larger supercell of 150 atoms", "program": "VASP 6.6.1, with our DFT code for the band gap and the permittivities, and pydefect 0.10.1 for the correction", "known_error": "This sort of defect wasn't checked systematically, but donors' levels deeper than 0.1 eV were 0.3 eV from measured ones on average, and anion vacancies' 0.5 eV; those tests had no larger supercell and no relaxation in the hybrid."}, "notes": ["Only the nearest neighbours are listed, so longer bonds may be left out. An element's sites are numbered in the order in which the structure lists them.", "The remaining notes are on the crystal's structure and ground state.", "A real form can lie above another if it is made at high pressure or temperature. DFT can also misrank two forms, as r²SCAN puts rutile above anatase, and hcp Co above bcc.", "The gap in r²SCAN is typically 20 to 30% too narrow, by our tests."], "caution": "Some of these results are doubtful; see the notes after them.", "structure": {"cell": {"a": 7.301, "b": 7.543, "c": 8.135, "alpha": 103.48, "beta": 94.69, "gamma": 90.11}, "sites": [["Ca", "2i", 0.0305, 0.2536, 0.0124], ["Ca", "2i", 0.2586, 0.9268, 0.7078], ["Ca", "2i", 0.2613, 0.426, 0.7084], ["Ge", "2i", 0.2221, 0.5558, 0.3223], ["Ge", "2i", 0.2251, 0.1063, 0.3184], ["Ge", "2i", 0.4466, 0.7738, 0.0945], ["O", "2i", 0.026, 0.5735, 0.192], ["O", "2i", 0.0278, 0.0239, 0.1883], ["O", "2i", 0.2252, 0.6373, 0.538], ["O", "2i", 0.2304, 0.1267, 0.5321], ["O", "2i", 0.2594, 0.3197, 0.2707], ["O", "2i", 0.2892, 0.7257, 0.9194], ["O", "2i", 0.3165, 0.2292, 0.904], ["O", "2i", 0.4186, 0.6296, 0.2387], ["O", "2i", 0.421, 0.9969, 0.2261]], "relaxed_in": "r²SCAN", "starting_structure": "a measured one from the Crystallography Open Database"}, "values": {"host_band_gap_eV": 5.49, "stable_charges": [2, 0], "further_charges_may_be_stable": true, "transition_levels": [{"charges": "+2/0", "above_valence_band_eV": 2.65, "below_conduction_band_eV": 2.84}]}, "ground_state": {"method": "r²SCAN", "program": "our DFT code", "energy_above_hull_meV_per_atom": 12, "magnetic_order": "none"}, "notes_on_the_results": {"notes": ["Charges from +2 to 0 were calculated, in a supercell of 60 atoms whose images lie 9.7 Å apart. There, at one mean-value k-point, away from Γ, VASP relaxed 61 defect structures with PBEsol, and then, with r²SCAN, the best at each charge that the defect held. A relaxation stops, often at its first step in the second functional, once it is predicted to gain under 4 meV more in the first or 8 meV in the second, and that gain is counted. One that runs out of steps may have up to 50 meV left. The size correction (after Kumagai and Oba) uses a static permittivity of 7.3 to 8.2 by axis. Each of three sites of Ca had its own search through the charges. The numbers here are for the site Ca3, on which the defect costs least in r²SCAN, to within 0.05 eV, at a charge of 0.", "VASP then relaxed the perfect cell and three of the defect's structures in HSE06, on the same lattice. The perfect cell's atoms moved by up to 0.02 Å, which gained 0.04 eV, and the defect's structures were given the same moves beforehand. The valence-band top is the perfect cell's highest level, moved by r²SCAN's step from its k-point to the true top. The gap of 5.49 eV is HSE06's by our DFT code on r²SCAN's structure, plus the 0.07 eV by which relaxing widened it at the cell's k-point.", "With r²SCAN, VASP also relaxed the states that are stable or nearly so in a larger supercell, of 150 atoms whose images lie 12.3 Å apart, and corrected them likewise. That changed their energies by −0.34 eV at +2, +0.04 eV at +1 and +0.13 eV at 0. HSE06 wasn't run in that cell, and its energies at those charges are given the same changes. A still larger cell might move a level by up to as much again, either way.", "As the Fermi level rises through the gap, the defect's charge goes from +2 to 0. (+2/0) lies 2.65 eV above the valence-band top and 2.84 eV below the conduction-band bottom. It takes more than one electron at once (negative U), and there the charge +1 lies 0.30 eV higher. No negative state was found to be stable in the gap.", "Counting from the valence-band top, the study from r²SCAN's energies, in HSE06's gap of 5.42 eV on r²SCAN's structure, has (+2/0) at 2.65 eV.", "At a charge of +2, it has 6 O at 1.87 to 2.22 Å, where Ca had 6 O at 2.31 to 2.51 Å. At a charge of 0, it has 3 O at 1.98 to 2.01 Å, where Ca had 6 O at 2.31 to 2.51 Å (of which 3 O are now 2.81 to 3.23 Å away), and lies 0.5 Å off the site.", "The defect's own relaxation in HSE06 gained 0.03 eV at +2, 0.03 eV at +1 and 0.02 eV at 0.", "The following capture's numbers are only for information, and aren't settled, since one of its two states isn't counted as stable. At a charge of +1 the defect can capture a hole from the valence-band top, which frees 2.96 eV. The atoms then move, by 6.6 amu^½ Å in mass-weighted distance, and give 1.69 eV to phonons, so the emission peaks at 1.27 eV. Of that relaxation, 0.42 eV is the correction for the cell's size, mostly for the ions' polarisation beyond it. The motion and its forces are only those within the cell. By the forces that set off that motion, the phonons' mean energy is 56 meV, and so the Huang–Rhys factor is 30. That makes the band 0.73 eV wide at half its height in the cold, and 0.81 eV at 300 K. The two states' parabolas cross 0.24 eV up, which is the classical barrier to capture without light. Any error in HSE06's gap passes into these energies. This capture is at the level (+2/+1), 2.96 eV above the valence-band top and 2.53 eV below the conduction-band bottom. That isn't among the levels above, since the state at a charge of +1 misses being stable by 0.30 eV where it comes nearest. In that state, with one unpaired electron and 43% of the atoms' spin on one Ge, it has 4 O at 1.88 to 2.17 Å, where Ca had 6 O at 2.31 to 2.51 Å (of which 2 O are now 2.65 to 2.99 Å away), and lies 0.3 Å off the site.", "No run was made at a negative charge, since the search stops where PBEsol shows no level of the defect's own for more electrons, so such a state isn't ruled out.", "The levels on the other sites are only for information, and are from r²SCAN's energies in the first supercell, counted from HSE06's valence-band top. On Ca1 it costs 0.08 eV less in mid-gap, and has (+2/0) at 2.96 eV. On Ca2 it costs 0.18 eV more in mid-gap, and has (+2/0) at 2.75 eV.", "HSE06 often makes so wide a gap too narrow, by a few tenths of an eV or, in the widest, by over 2 eV, so levels may lie further from one edge or both than is given, and one just inside the true gap may be missed.", "The remaining notes are on the crystal's structure and ground state.", "The crystal lies 12 meV per atom above another structure of this formula, one from the Materials Project in space group I4_1/a."]}, "run_times": {"this_property": ["Our DFT code, r²SCAN single point (30 atoms, 24 k-points): 8 s on 16 vCPUs (AMD EPYC).", "Our DFT code, HSE06 single point with band energies (30 atoms, 18 k-points, bands at 6 k-points): 3.8 min on 16 vCPUs (AMD EPYC).", "Our DFT code, r²SCAN single point with band energies (30 atoms, 48 k-points, bands at 4 k-points): 12 s on 16 vCPUs (AMD EPYC).", "Our DFT code, r²SCAN DFPT Γ-point phonons, permittivity and Born charges with their ground state (30 atoms, 24 k-points, further k-points of its own for the field's response): 2.0 min on 16 vCPUs (AMD EPYC).", "pydefect, finite-size charge corrections, 30 runs: 1 to 3 s each on 4 vCPUs (AMD EPYC), summing to 57 s.", "Its runs, timed or not, include those on the perfect crystal, and the semilocal search for the defect's structures."]}}